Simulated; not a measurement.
{"title": "On fluorinated bixbyite In₂O₃(111), with 3.4 F per nm², one In atom takes 1 H in exchange for the surface's halide", "sort": "ligand exchange", "process": "A model of a step in thermal atomic layer etching. Materials and reagents are varied systematically, so this pair needn't be a known or workable etch.", "surface": "fluorinated bixbyite In₂O₃(111), with 3.4 F per nm². The reacting atom is one of the top In atoms, chosen for its bonds to F. It starts with 3 O and 3 F as neighbours, of which no F is terminal.", "notation": "Each energy is that of its equation's right side less the left, so it's negative where energy is released. What isn't in square brackets is a gas.", "series": [{"series": "On fluorides and fluorinated surfaces, a metal atom takes 1 H in exchange for the surface's halide", "what_changes": "the surface", "here": "fluorinated bixbyite In₂O₃(111), with 3.4 F per nm²"}, {"series": "On fluorinated bixbyite In₂O₃(111), with 3.4 F per nm², one In atom takes 1 of an anionic ligand in exchange for the surface's halide", "what_changes": "the ligand", "here": "H"}, {"series": "On fluorinated bixbyite In₂O₃(111), with 3.4 F per nm², one In atom takes one H after another", "what_changes": "their number", "here": 1}], "method": {"slab": "The slab was cut from the bulk crystal, with 3 trilayers, of which the lowest is held. Some of the top layer's O were each exchanged for two F, at places that were sought with the learned potential PET-MAD and ranked in r²SCAN+rVV10. Its back has the same ending, which is held too. For this record DFT relaxed all but the 43 held atoms of the slab's 126 (In₄₈O₆₆F₁₂), in a periodic cell of 14.32 by 14.32 Å at 120° (1.78 nm²) that is 27.5 Å high.", "dft": "Plane-wave PAW DFT in our DFT code, with a cutoff of 570 eV (around which the plane waves fade out), a 2×2 mesh of k-points shifted from Γ by 0.5 and 0.5 of a step, Gaussian smearing of 0.02 eV and a dipole correction. Each gas is one molecule in a box, at the same cutoff. Structures were converged on r²SCAN+rVV10's own forces, to 0.03 eV/Å unless a doubt says otherwise, by our optimiser, in which a learned potential only chooses the next point. Each energy is then a single point with a search for lower electronic states, magnetic ones included. The values in HSE06-D3(BJ), rev-vdW-DF2, RPBE and ωB97M-V are such single points on r²SCAN+rVV10's structures, and not those methods' own minima or saddles. RPBE has no dispersion term, so can put a state that dispersion binds, as it does a large adsorbed molecule, far too high.", "search": "Each changed surface was searched with the potential PET-MAD-S 1.6, learned from r²SCAN without spin, with D3(BJ) added, in 144 to 576 relaxations from random starts, short hot dynamics, ligands placed anew and hops of anions. Only forms in which every ligand is whole and bonded to the reacting atom, and no other metal atom has moved by over 1.6 Å, were counted. Those counts include a deeper search, from new starts and with more moves of anions, for the surface without its In atom and 3 F. The vacancy was also searched without the limit on moves, which gained 0.1 eV at most. Molecules' shapes and spins were searched with the learned potential OrbMol-v2. DFT relaxed the lowest one or few of each, and its own lowest is given. A lower form may exist."}, "known_errors": ["This sort missed our check against the temperatures at which chlorosilanes and TiCl₄ begin to etch fluoride powders, which tests only an order. Over 17 cases, the energy of an atom's whole removal from one flat face in r²SCAN+rVV10 put 28 of 38 like pairs (74%) in the measured order, where the mark was 75% and chance gives 50%. Those cases rest on seven slabs, and no other ligand or sort of surface was tested.", "A search with twice the effort and another seed led DFT to a form of one of the changed surfaces over 0.1 eV lower in 11 of 46 repeated cases (by up to 1.33 eV). Those repeats were made without any deeper search. On halides, slabs with 1.5 to 2.1 times the atoms changed 12 cases' energies by 0.076 eV on average (2.1% of their mean size), and by at most 0.22. VASP, on the same structures and where it found the same total moments, changed 26 cases' energies by 0.035 eV on average (1.3% of their mean size), and by at most 0.18. A finer k-mesh changed 24 cases' energies by 0.007 eV on average (0.2% of their mean size), and by at most 0.08.", "With two or more ligands on the atom, one search alone can miss a far lower form. ", "Molecules and crystals passed our check of the changes between like cases, against measured or tabulated enthalpies, which include the vibrations that these energies lack. r²SCAN+rVV10's mean errors, with their shares of the enthalpies' mean size, were 0.17 eV (5%) for 19 sublimations of halides, 0.10 eV (9%) for 13 gaseous dimers and adducts, 0.31 eV (33%) for 9 gas reactions that each exchange two to four F for Cl (half of it from InF₃ alone) and 0.33 eV (35%) for 4 reactions that form gaseous acetylacetonates. In the first two groups its values mostly lie above the enthalpies. On r²SCAN+rVV10's structures the four shares were 4, 8, 50 and 52% in HSE06-D3(BJ); 11, 10, 39 and 46% in rev-vdW-DF2; 43, 42, 41 and 53% in RPBE; 4, 5, 35 and 24% in ωB97M-V.", "Energies are electronic ones, extrapolated to no smearing, with no zero-point, thermal or entropy terms and no spin–orbit coupling. They hold for this slab and coverage, and the slab's size wasn't varied for this case.", "These are differences between minima. No barrier was calculated, nor any decomposition of the ligands, and each gas is the one written molecule, though some would condense or form larger ones."], "values": [{"quantity": "energy to take up the last ligand from its acid", "definition": "[the starting surface] + H₂ → [the surface with 1 H on its In atom and 1 F fewer] + HF", "eV": {"r²SCAN+rVV10": 1.66, "HSE06-D3(BJ)": 1.39, "rev-vdW-DF2": 1.45, "RPBE": 1.26, "ωB97M-V": 1.6}, "agreement": "The 4 methods with dispersion agree on the sign, and span 0.27 eV, or 16% of r²SCAN+rVV10's value. RPBE, without dispersion, has the same sign as r²SCAN+rVV10."}, {"quantity": "energy for the atom to leave with its ligands", "definition": "[the surface with 1 H on its In atom and 1 F fewer] → [the surface without its In atom and 3 F] + InHF₂", "eV": {"r²SCAN+rVV10": 5.07, "HSE06-D3(BJ)": 4.7, "rev-vdW-DF2": 4.12, "RPBE": 2.65, "ωB97M-V": 5.04}, "agreement": "The 4 methods with dispersion agree on the sign, and span 0.95 eV, or 19% of r²SCAN+rVV10's value. RPBE, without dispersion, has the same sign as r²SCAN+rVV10."}, {"quantity": "energy for the atom to leave as its plain halide", "definition": "[the starting surface] → [the surface without its In atom and 3 F] + InF₃", "eV": {"r²SCAN+rVV10": 6.65, "HSE06-D3(BJ)": 6.17, "rev-vdW-DF2": 5.54, "RPBE": 3.88, "ωB97M-V": 6.68}, "agreement": "The 4 methods with dispersion agree on the sign, and span 1.14 eV, or 17% of r²SCAN+rVV10's value. RPBE, without dispersion, has the same sign as r²SCAN+rVV10."}, {"quantity": "energy of the whole removal from this site", "definition": "[the starting surface] + H₂ → [the surface without its In atom and 3 F] + InHF₂ + HF", "eV": {"r²SCAN+rVV10": 6.73, "HSE06-D3(BJ)": 6.09, "rev-vdW-DF2": 5.58, "RPBE": 3.91, "ωB97M-V": 6.65}, "agreement": "The 4 methods with dispersion agree on the sign, and span 1.15 eV, or 17% of r²SCAN+rVV10's value. RPBE, without dispersion, has the same sign as r²SCAN+rVV10."}, {"quantity": "dimerisation energy of the product", "definition": "2 InHF₂ → (InHF₂)₂", "eV": {"r²SCAN+rVV10": -2.23, "HSE06-D3(BJ)": -2.01, "rev-vdW-DF2": -1.86, "RPBE": -1.51, "ωB97M-V": -2.14}, "agreement": "The 4 methods with dispersion agree on the sign, and span 0.37 eV, or 17% of r²SCAN+rVV10's value. RPBE, without dispersion, has the same sign as r²SCAN+rVV10."}], "notes": ["In the search for the surface with 1 H on its In atom and 1 F fewer, the learned potential met a form 2.03 eV below its own lowest, in which a ligand broke up or bonded to another atom than a metal's, and which DFT didn't calculate. That form was passed over, so the state may be metastable."], "states": {"about": "All of these are r²SCAN+rVV10's, unless a key names another method. An atom's number is its place in the cell, and a bonded neighbour is any atom within about 1.3 times the sum of the covalent radii. A slab's gap and edges are those of the whole thin slab at its k-points, surface states and underside included, so they aren't the material's own. Those points omit Γ, so they can overstate even the slab's gap, and serve only to compare states. Where a molecule has no bound empty level, its LUMO is a state of its box. The dipole is the whole cell's, and is positive where its positive end is on top. Numbers differ from state to state. Positions are those of the reacting atom, its ligands and their bonded neighbours, or of the atoms around a vacancy, with the vacuum along +z.", "each": [{"state": "the starting surface", "formula": "In₄₈O₆₆F₁₂", "bonded_neighbours_Å": {"In102": "O85 2.11, O86 2.11, O84 2.11, F122 2.22, F123 2.22, F121 2.22"}, "bonds_that_tie_it_to_the_surface_Å": {"In102": [2.11, 2.11, 2.11, 2.22, 2.22, 2.22]}, "bader_charges_e": {"In102": 2.03}, "gap_eV": {"r²SCAN+rVV10": 1.99, "HSE06-D3(BJ)": 2.96}, "band_edges_from_the_vacuum_eV": {"r²SCAN+rVV10": {"highest_filled": -7.25, "lowest_empty": -5.26}, "HSE06-D3(BJ)": {"highest_filled": -7.94, "lowest_empty": -4.98}}, "dipole_e_Å": 0.04, "positions_Å": "O84 15.99 0.97 12.30; O85 14.33 -1.93 12.30; O86 12.65 0.96 12.30; In102 14.32 0.00 13.16; F121 14.38 1.89 14.32; F122 12.66 -0.89 14.32; F123 15.92 -0.99 14.32"}, {"state": "the surface with 1 H on its In atom and 1 F fewer", "formula": "In₄₈HO₆₆F₁₁", "other_starts_relaxed_by_dft_lie_higher_by_eV": [0.0, 0.0, 0.0], "bonded_neighbours_Å": {"In102": "H126 1.97, O85 2.13, O84 2.13, O86 2.14, F122 2.26, F121 2.26"}, "bonds_that_tie_it_to_the_surface_Å": {"In102": [2.13, 2.13, 2.14, 2.26, 2.26]}, "ligands'_bonds_to_metal_atoms_Å": ["H: H126–In102 1.97, H126–In109 2.14"], "rise_from_its_starting_place_Å": 0.09, "bader_charges_e": {"In102": 1.89, "H126": -0.46}, "gap_eV": {"r²SCAN+rVV10": 2.05, "HSE06-D3(BJ)": 3.01}, "band_edges_from_the_vacuum_eV": {"r²SCAN+rVV10": {"highest_filled": -7.2, "lowest_empty": -5.15}, "HSE06-D3(BJ)": {"highest_filled": -7.88, "lowest_empty": -4.87}}, "dipole_e_Å": 0.09, "positions_Å": "O84 16.02 0.95 12.25; O85 14.31 -1.85 12.33; O86 12.66 1.01 12.33; In102 14.35 0.07 13.25; In109 16.21 2.88 13.48; F121 12.61 -0.87 14.35; F122 16.00 -1.03 14.34; H126 14.70 1.65 14.36"}, {"state": "H₂", "formula": "H₂", "bonded_neighbours_Å": {"H1": "H2 0.74"}, "bader_charges_e": {"H1": 0.0, "H2": 0.0}}, {"state": "HF", "formula": "HF", "bonded_neighbours_Å": {"H1": "F2 0.92"}, "bader_charges_e": {"H1": 0.72, "F2": -0.72}}, {"state": "the surface without its In atom and 3 F", "formula": "In₄₇O₆₆F₉", "other_starts_relaxed_by_dft_lie_higher_by_eV": [0.38, 0.4, 0.47], "bonded_neighbours_Å": {"O86": "In110 2.06, In61 2.08, In100 2.13", "O85": "In109 2.06, In59 2.08, In101 2.13", "O84": "In108 2.06, In60 2.08, In99 2.13", "F120": "In110 2.12, In101 2.21", "F121": "In109 2.12, In99 2.21", "In110": "O86 2.06, O92 2.15, O89 2.15, O117 2.16, F120 2.12", "In109": "O85 2.06, O91 2.15, O88 2.15, O119 2.16, F121 2.12", "In108": "O84 2.06, O90 2.15, O87 2.15, O118 2.16, F122 2.12"}, "gap_eV": {"r²SCAN+rVV10": 1.71, "HSE06-D3(BJ)": 2.71}, "dipole_e_Å": 0.43, "positions_Å": "O84 16.06 0.93 12.23; O85 14.26 -1.97 12.23; O86 12.65 1.04 12.23; In108 16.14 2.71 13.27; In109 15.75 -2.93 13.27; In110 11.07 0.22 13.27; F120 12.13 -1.15 14.48; F121 16.41 -1.32 14.48"}, {"state": "InHF₂", "formula": "InHF₂", "bonded_neighbours_Å": {"In1": "H2 1.68, F3 1.94, F4 1.94"}, "bader_charges_e": {"In1": 1.66, "H2": -0.23, "F3": -0.72, "F4": -0.72}, "homo_lumo_gap_eV": {"r²SCAN+rVV10": 6.22, "HSE06-D3(BJ)": 7.34}, "positions_Å": "In1 7.69 8.36 8.14; H2 7.08 8.87 9.62; F3 8.93 6.90 7.83; F4 7.31 9.09 6.39"}, {"state": "InF₃", "formula": "InF₃", "bonded_neighbours_Å": {"In1": "F4 1.92, F3 1.92, F2 1.92"}, "bader_charges_e": {"In1": 2.05, "F4": -0.68}}, {"state": "(InHF₂)₂", "formula": "In₂H₂F₄", "other_starts_relaxed_by_dft_lie_higher_by_eV": [0.07], "bonded_neighbours_Å": {"In1": "H2 1.68, F3 1.93, F4 2.11, F8 2.11", "In5": "H6 1.68, F7 1.93, F8 2.11, F4 2.11"}, "bader_charges_e": {"In1": 1.71, "In5": 1.71, "H6": -0.23, "F8": -0.76}}]}, "run_times": ["r²SCAN+rVV10 relaxation in our DFT code, with the learned potential PET-MAD choosing the steps, 13 runs (122 to 126 atoms): 87 to 235 s each on 16 vCPUs (AMD EPYC, Intel Xeon).", "r²SCAN+rVV10 single point in our DFT code, with a search for lower electronic states, 13 runs (122 to 126 atoms): 194 to 327 s each on 16 vCPUs (AMD EPYC, Intel Xeon).", "search for low forms with the learned potential PET-MAD and D3(BJ), 5 runs (122 to 126 atoms): 1,030 to 3,901 s each on 16 vCPUs (AMD EPYC, Intel Xeon).", "search for low forms with the learned potential PET-MAD and D3(BJ) (126 atoms): 1,986 s on 32 vCPUs (AMD EPYC).", "rev-vdW-DF2 single point in our DFT code, with a search for lower electronic states, 4 runs (122 to 126 atoms): 163 to 235 s each on 16 vCPUs (AMD EPYC).", "RPBE single point in our DFT code, with a search for lower electronic states, 4 runs (122 to 126 atoms): 143 to 189 s each on 16 vCPUs (AMD EPYC, Intel Xeon).", "HSE06-D3(BJ) single point in our DFT code, with a search for lower electronic states, 3 runs (122 to 126 atoms): 30 to 31 s each on one H200.", "ωB97M-V single point in our DFT code, with a search for lower electronic states, 3 runs (122 to 126 atoms): 99 to 112 s each on one H200.", "search for a molecule's low forms with the learned potential OrbMol-v2, 5 runs (2 to 7 atoms): 9 to 23 s each on 8 vCPUs (AMD EPYC).", "r²SCAN+rVV10 relaxation of a molecule in our DFT code, with the learned potential OrbMol-v2 choosing the steps, 6 runs (2 to 8 atoms): 10 to 51 s each on 16 vCPUs (AMD EPYC, Intel Xeon).", "r²SCAN+rVV10 single point of a molecule in our DFT code, with a search for lower electronic states, 6 runs (2 to 8 atoms): 32 to 114 s each on 8 vCPUs (AMD EPYC).", "rev-vdW-DF2 single point of a molecule in our DFT code, with a search for lower electronic states, 5 runs (2 to 8 atoms): 16 to 55 s each on 8 vCPUs (AMD EPYC, Intel Xeon).", "RPBE single point of a molecule in our DFT code, with a search for lower electronic states, 5 runs (2 to 8 atoms): 8 to 44 s each on 8 vCPUs (AMD EPYC, Intel Xeon).", "HSE06-D3(BJ) single point of a molecule in our DFT code, with a search for lower electronic states, 4 runs (2 to 4 atoms): 19 to 52 s each on 8 vCPUs (AMD EPYC).", "ωB97M-V single point of a molecule in our DFT code, with a search for lower electronic states, 4 runs (2 to 4 atoms): 58 to 153 s each on 8 vCPUs (AMD EPYC).", "HSE06-D3(BJ) single point in our DFT code, with a search for lower electronic states (122 atoms): 34 s on one H100.", "ωB97M-V single point in our DFT code, with a search for lower electronic states (122 atoms): 114 s on one H100.", "HSE06-D3(BJ) single point of a molecule in our DFT code, with a search for lower electronic states (8 atoms): 10 s on one H200.", "ωB97M-V single point of a molecule in our DFT code, with a search for lower electronic states (8 atoms): 22 s on one H200."]}